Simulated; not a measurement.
{"formula": "C9H8N2O7", "space_group": "Fdd2", "property": "orbital make-up of the electronic states", "method": {"name": "r²SCAN+rVV10, with Löwdin's projections of the states", "program": "our DFT code", "known_error": "In our tests on 61 crystals, our DFT code and VASP agreed within 0.05 eV on a centre and 1 point on a share nine times in ten, but another choice of orbitals often changes a share by 10 to 60% of itself, and typically moves a centre by 0.1 eV, or by 0.3 for an early metal's d and 0.7 for a metal's p."}, "notes": ["Our DFT code projects the states on free atoms' orbitals, made orthogonal by Löwdin's method, and our own script averages over energy, so counts and shares are approximate.", "A shell's centre is the mean energy of the middle 80% of its filled states, over all its element's atoms, and its marks are the means around their 10% and 90% points. Its count includes its share of the bonds, so a formally empty shell has one too.", "Energies are from the valence-band top, and states are counted down to −12 eV. A shell may have gaps between its marks, so its centre is a mean and needn't be a level. Weight in a distant band can pull a mark far out, and the centre too.", "The shares of the highest filled and the lowest empty state are means over any states that are degenerate with them. Those within 0.3 eV can differ, since a flatter band nearby can outweigh that state.", "The rest of the states lies in shells that aren't named, such as most elements' outer s, or in no orbital, as between the atoms.", "The remaining notes are on the crystal's structure and ground state.", "In a crystal of molecules, the gap in r²SCAN+rVV10 was typically 35 to 45% narrower than by G₀W₀ in our tests."], "caution": "Some of these results are doubtful; see the notes after them.", "structure": {"cell": {"a": 13.173, "b": 14.254, "c": 10.178}, "sites": [["C", "8a", 0, 0, 0], ["C", "16b", 0.007, 0.2197, 0.2378], ["C", "16b", 0.0228, 0.136, 0.6166], ["C", "16b", 0.0657, 0.2342, 0.6438], ["C", "16b", 0.0777, 0.3683, 0.1861], ["H", "16b", 0.0116, 0.1233, 0.5118], ["H", "16b", 0.0689, 0.2775, 0.5555], ["H", "16b", 0.0707, 0.0796, 0.6549], ["H", "16b", 0.1084, 0.4836, 0.9358], ["O", "8a", 0, 0, 0.8833], ["O", "16b", 0.0053, 0.1432, 0.2881], ["O", "16b", 0.0808, 0.0144, 0.081], ["O", "16b", 0.1068, 0.1779, 0.9358], ["N", "16b", 0.0845, 0.2854, 0.2569]], "relaxed_in": "r²SCAN+rVV10", "starting_structure": "a measured one from the Crystallography Open Database"}, "values": {"filled_shells": {"C 2p": {"electrons_per_atom": 2.3, "centre_eV": -4.91, "lower_mark_eV": -8.7, "upper_mark_eV": -2.1}, "H 1s": {"electrons_per_atom": 0.7, "centre_eV": -4.62, "lower_mark_eV": -9.4, "upper_mark_eV": -2.1}, "O 2p": {"electrons_per_atom": 4.4, "centre_eV": -3.63, "lower_mark_eV": -7.7, "upper_mark_eV": -0.5}, "N 2p": {"electrons_per_atom": 3.0, "centre_eV": -5.48, "lower_mark_eV": -10.7, "upper_mark_eV": -0.7}}, "shares_within_0.3_eV_of_the_valence_band_top_percent": {"O 2p": 73, "C 2p": 13, "N 2p": 9, "H 1s": 2, "the rest": 3}, "shares_within_0.3_eV_of_the_conduction_band_bottom_percent": {"C 2p": 57, "O 2p": 32, "H 1s": 8, "N 2p": 1, "the rest": 4}, "shares_of_the_highest_filled_state_percent": {"O 2p": 73, "C 2p": 15, "N 2p": 8, "H 1s": 1, "the rest": 2}, "shares_of_the_lowest_empty_state_percent": {"C 2p": 57, "O 2p": 31, "H 1s": 8, "the rest": 3}}, "ground_state": {"method": "r²SCAN+rVV10", "program": "our DFT code", "energy_above_hull_meV_per_atom": 323, "magnetic_order": "none"}, "notes_on_the_results": {"notes": ["What a shell has below the lowest energy that is counted, as in the 2s bands of N, O and F, is left out, so its count can be short. That limit may run through a band here, so the marks and centres of N 2p may depend on it."]}, "run_times": {"this_property": ["Our DFT code, r²SCAN+rVV10 single point with density of states (52 atoms, 4×4×4 k-mesh, 8×8×8 k-mesh for the density of states): 72 s on 16 vCPUs (AMD EPYC)."]}}